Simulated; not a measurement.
{"formula": "BaSrZnSe3", "space_group": "Pnma", "property": "band gap", "method": {"name": "HSE06, without phonons or spin–orbit coupling, but for the values that name the coupling", "program": "dft", "known_error": "In our tests on 150 semiconductors to which it gave 1 to 4 eV, HSE06 missed the measured gap by 0.3 eV on average, and was up to about 1 eV too narrow in ionic ones."}, "notes": ["The change that spin–orbit coupling makes to the gap is from HSE06 made self-consistent with it.", "In our tests on 16 gaps under 4 eV, HSE06 with the coupling was 0.2 eV narrower than measured on average, and it can be 1 eV narrower in an ionic crystal."], "values": {"band_gap_eV": 2.78, "gap_type": "direct", "valence_top_at": "Γ", "conduction_bottom_at": "Γ", "least_direct_gap_eV": 2.78, "band_gap_with_spin_orbit_eV": 2.66, "least_direct_gap_with_spin_orbit_eV": 2.66}, "structure": {"cell": {"a": 8.94, "b": 4.248, "c": 17.632}, "sites": [["Ba", "4c", 0.2436, 0.25, 0.0415], ["Sr", "4c", 0.077, 0.25, 0.7826], ["Zn", "4c", 0.1355, 0.25, 0.363], ["Se", "4c", 0, 0.25, 0.6025], ["Se", "4c", 0.1852, 0.25, 0.2267], ["Se", "4c", 0.3821, 0.25, 0.4215]], "relaxed_in": "r²SCAN+rVV10", "starting_structure": "a calculated one from the Open Quantum Materials Database"}, "ground_state": {"method": "r²SCAN+rVV10", "program": "dft", "energy_above_hull_meV_per_atom": 16, "band_gap_eV": 2.29, "magnetic_order": "none"}, "run_times": {"this_property": ["HSE06 single point with band energies (24 atoms, 18 k-points, bands at 6 k-points): 44 s on 32 vCPUs (AMD EPYC).", "HSE06 single point with band energies (24 atoms, 8 k-points, bands at 4 k-points): 39 s on 16 vCPUs (AMD EPYC).", "r²SCAN+SOC single point with band energies (24 atoms, 12 k-points, with a search for the band edges over many further k-points): 35 s on 16 vCPUs (AMD EPYC).", "HSE06+SOC single point (24 atoms, 8 k-points): 2.3 min on 32 vCPUs (AMD EPYC).", "r²SCAN single point (24 atoms, 16 k-points): 23 s on 4 vCPUs (AMD EPYC).", "r²SCAN single point (24 atoms, 72 k-points): 18 s on 16 vCPUs (AMD EPYC).", "r²SCAN single point with band energies (24 atoms, 16 k-points, bands at 32 k-points): 17 s on 16 vCPUs (AMD EPYC).", "r²SCAN single point with band energies (24 atoms, 16 k-points, bands at 4 k-points): 24 s on 4 vCPUs (AMD EPYC).", "Together these used 2.2 vCPU-hours."]}}